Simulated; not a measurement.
{"molecule": "Zn(CF3)2", "what": "The cross section and rate for the ionisation of bis(trifluoromethyl)zinc by electrons, with its polarisability, in the gas", "formula": "C2F6Zn", "ligands": {"CF3": "trifluoromethyl"}, "about": "Each species is calculated as one molecule in vacuum, in its lowest form found. Molecules are chosen to fill series, and some have never been made.", "series": ["The ions of M(CF3)2, in the gas", "The ions of Zn(CF3)X, in the gas", "The ions of ZnX2, in the gas", "The ions of ZnH₂₋ₙ(CF3)ₙ, in the gas", "The ions of ZnMe₂₋ₙ(CF3)ₙ, in the gas", "The ions of ZnEt₂₋ₙ(CF3)ₙ, in the gas"], "method": {"structure": "The lowest form found of the neutral, a singlet, from starts that the learned potential OrbMol-v2 proposed. It was relaxed in ωB97X-D3(BJ), in PySCF.", "cross_section": "The binary-encounter-Bethe (BEB) model of Kim and Rudd (Phys. Rev. A 50, 3954), a formula with no fitted constant, on the binding and kinetic energies of Hartree–Fock orbitals from PySCF 2.15.1. Those are in def2-TZVP. The level with the largest share (99%) of the orbital that ωB97X-D3(BJ)'s ion lacks is moved to ωB97M-V's vertical ionisation energy, as is any that lies above that, and the others keep Hartree–Fock's energies, which are often too deep. The rates depend strongly on those levels, so they're rougher than the peak. It's the total over all the ions that a collision gives, but leaves out excitation followed by autoionisation. Orbitals of like energies are listed together. Atoms beyond Ne have that basis uncontracted, and SBKJC core potentials, after Huo and Kim (Chem. Phys. Lett. 319, 576). Ionisation from those cores is left out.", "on_G₀W₀'s_levels": "The same sum, on ωB97X-D3(BJ)'s orbitals in that basis, with their binding energies from PySCF's G₀W₀ (density-fitted, by analytic continuation), and with no level moved. Each estimates a band of the photoelectron spectrum, without spin–orbit coupling, though beyond about 20 eV a real band often breaks up into satellites. Levels that DFT puts deeper than 40 eV only keep DFT's energies, and are marked so. A level's make-up is Löwdin's, in the free atoms' orbitals.", "dipole_and_polarisability": "ωB97M-V without its VV10 term, in PySCF, with all electrons in x2c-TZVPPall and diffuse functions. The polarisability is the electronic part alone, from the dipole in small static fields."}, "checks_against_measurements": ["On 13 measured peak cross sections of main-group molecules (etchants, CO2 and halides of Si, Ga, Ge and Sn), BEB on Hartree–Fock's levels is off by a mean of 1.54 Å² (20.6%), and it misses the limits that were set beforehand (20% in values, 50% in their differences, and 85% of those with the right sign). Its mean signed error is -9.8%, and its largest is 3.71 Å². Its differences between related molecules are 38% off, and 10 of the 11 that are clearly not zero have the right sign. On those 13, BEB on G₀W₀'s levels is off by 22.7%, and misses the limits too. On 7 more (alcohols, oxides of nitrogen and C2H2), which are too few to judge, the two are off by 12.5% and 20.6%, or 16.1% and 19.5% with a rough value for SiMe4.", "The rates, and the cross sections away from the peak, aren't checked.", "On 240 measured photoelectron bands up to 20 eV, of 50 small closed-shell molecules with no metal (matched in order), G₀W₀ is off by a mean of 0.24 eV (1.6%) and at most 1.0 eV, which passes the limit of 3% that was set beforehand. On 58 measured first bands of closed shells, many with heavy atoms, G₀W₀ is off by a mean of 0.15 eV (1.3%) and at most 0.5 eV, which passes the limit of 3% that was set beforehand. Radicals' aren't checked.", "On 16 measured polarisabilities (of hydrides, halides, three metallocenes and OsO4), ωB97M-V is off by a mean of 0.31 Å³ (3.6%), which passes the limit of 6% that was set beforehand, as do its trends. It had no case like this one, so this counts as unchecked."], "doubts": ["Some of these results are doubtful; see the notes after them."], "vertical_ionisation_energy_eV": {"ωB97M-V": 11.27, "PBE0-D3(BJ)": 10.91, "r²SCAN-D4": 10.57, "B2GP-PLYP-D3(BJ)": 11.26}, "Hartree–Fock_orbitals_[binding_eV,kinetic_eV,electrons]": [[12.5, 63.9, 2, "moved to the ionisation energy"], [13.8, 63.6, 2], [17.5, 94.1, 4], [17.9, 90.9, 8], [19.1, 85.4, 8], [21.3, 115.5, 2], [21.6, 65.9, 2], [21.9, 88.2, 4], [22.0, 75.5, 4], [23.7, 217.8, 2], [23.8, 295.5, 8], [26.0, 79.3, 2], [26.3, 96.9, 2], [44.1, 105.5, 8], [46.6, 92.0, 4], [108.3, 151.2, 6], [160.6, 79.2, 2], [312.4, 436.5, 4], [716.5, 1013.4, 12]], "BEB_cross_section_Å²": {"12 eV": 0.0451, "15 eV": 0.288, "20 eV": 1.05, "30 eV": 3.99, "50 eV": 7.81, "70 eV": 9.62, "100 eV": 10.6, "200 eV": 10.2, "500 eV": 7.09, "1000 eV": 4.64}, "its_peak": {"eV": 126, "Å²": 10.8}, "BEB_rate_coefficient_for_Maxwellian_electrons_m³_per_s": {"kT = 2 eV": {"value": 4.3e-17, "with_the_methods'_highest_and_lowest_ionisation_energies": [4.3e-17, 6.2e-17]}, "kT = 3 eV": {"value": 5e-16, "with_the_methods'_highest_and_lowest_ionisation_energies": [5e-16, 6.1e-16]}, "kT = 5 eV": {"value": 4.9e-15, "with_the_methods'_highest_and_lowest_ionisation_energies": [4.9e-15, 5.3e-15]}, "kT = 10 eV": {"value": 3.9e-14, "with_the_methods'_highest_and_lowest_ionisation_energies": [3.9e-14, 4.1e-14]}}, "on_G₀W₀'s_levels": {"G₀W₀_levels_[binding_eV,kinetic_eV,electrons,make-up]": [[11.5, 70.3, 2, "43% F 2p, 31% C 2p"], [12.9, 69.6, 2, "44% F 2p, 29% Zn 4s"], [15.2, 96.2, 4, "100% F 2p"], [15.7, 92.7, 8, "99% F 2p"], [16.8, 86.4, 8, "99% F 2p"], [18.1, 201.3, 2, "54% Zn 3d, 33% F 2p"], [18.8, 262.7, 4, "80% Zn 3d"], [19.2, 61.4, 2, "63% F 2p, 30% C 2p"], [19.2, 305.1, 4, "100% Zn 3d"], [19.9, 77.2, 4, "76% F 2p"], [20.1, 115.1, 4, "60% F 2p"], [20.1, 136.5, 2, "36% Zn 3d, 34% F 2p"], [23.3, 85.5, 4, "54% F 2p, 22% C 2s"], [38.0, 106.0, 8, "83% F 2s"], [40.4, 90.3, 4, "70% F 2s"], [92.4, 150.6, 6, "100% Zn 3p", "DFT's"], [139.7, 78.8, 2, "99% Zn 3s", "DFT's"], [286.1, 436.0, 4, "100% C 1s", "DFT's"], [674.7, 1012.8, 12, "100% F 1s", "DFT's"]], "BEB_cross_section_Å²": {"12 eV": 0.0287, "15 eV": 0.299, "20 eV": 1.72, "30 eV": 5.49, "50 eV": 9.78, "70 eV": 11.7, "100 eV": 12.7, "200 eV": 12.0, "500 eV": 8.29, "1000 eV": 5.4}, "its_peak": {"eV": 120, "Å²": 12.8}, "BEB_rate_coefficient_for_Maxwellian_electrons_m³_per_s": {"kT = 2 eV": 5.4e-17, "kT = 3 eV": 6.9e-16, "kT = 5 eV": 6.9e-15, "kT = 10 eV": 5.3e-14}, "agreement": "Its first level, at 11.48 eV, is 2% above ωB97M-V's vertical ionisation energy. Its peak is 19% above that on Hartree–Fock's levels, and its rate at kT = 3 eV is 40% above theirs."}, "in_ωB97M-V": {"dipole_moment_D": 0.01, "mean_polarisability_Å³": 8.11}, "atoms_in_ωB97X-D3(BJ)_Å": "Zn 0.000 0.000 0.000; F -2.283 -0.556 -1.538; C -1.857 0.348 -0.619; F -1.992 1.568 -1.200; F -2.760 0.310 0.394; F 1.996 -1.573 1.188; C 1.856 -0.347 0.621; F 2.763 -0.292 -0.388; F 2.274 0.549 1.552", "notes_on_the_results": {"doubts": ["ωB97M-V probably spreads the hole over the fluorines too widely. For 112 smaller fluorides where r²SCAN is similarly low, its vertical ionisation energy was a median 0.31 eV (2%) below CCSD(T)'s, and mostly 0.1 to 0.5 eV."]}, "run_times": ["ωB97X-D3(BJ) relaxations of a neutral species, with its vibrations, and its single points in four functionals and with spin–orbit coupling, and its ions at that structure, its Hartree–Fock orbitals and its dipole in small fields, in PySCF (9 atoms): 653 s on 8 vCPUs (AMD EPYC).", "ωB97X-D3(BJ) single points of a neutral and its cation, with the neutral's Hartree–Fock orbitals and G0W0 levels, in PySCF (9 atoms): 131 s on 8 vCPUs (Intel Xeon)."]}